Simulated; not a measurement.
{"material": "amorphous SiO₂/largely crystalline HfO₂ with an oxide layer of 75% Ti and 25% Ge", "family": "dipole layers between amorphous silica and largely crystalline hafnia", "design": {"dopant": "Ti", "codopant": "Ge", "share": 25}, "added_cations_1e14_per_cm2": {"Ge": 1.81, "Ti": 5.44}, "method": "Learned potentials made this structure. NEP89 quenched the two films, and PET-MAD relaxed them, and then, with every mass set to 25 u, melted the middle of the stack at 5000 K, held it at 3200 K for 4.5 ps, cooled it to 1400 K in 9 ps and then to 100 K, and relaxed it. r²SCAN at 500 eV (PAW, Γ point, dipole correction) then relaxed it for up to 12 steps, towards 0.12 eV/Å. Atoms tagged 0 stayed where the potentials put them, and those tagged 2 moved as one body. The undoped stacks' and crystalline oxides' values were calculated beforehand in the DFT code, with the same PAW files. A threshold shift is the vacuum step of a blank, which is the same stack with a layer of HfO₂, less this stack's.", "check_against_measurements": "This method missed its check: for six elements, differences between mean shifts were 0.32 V off, where 0.25 was allowed and predicting no change gives 0.44. That supports a large change's direction, and not its size. The other quantities are unchecked. No measured shift was compared for Ge. Measured with Ti alone, in other stacks: about +0.25 V for 1 nm of its oxide (Maeng et al., Applied Physics Letters 96, 082905, 2010).", "limits": "There is no silicon channel, gate metal or fixed charge, and the layer was put at the interface by hand. The potentials have no explicit long-range electrostatics. PET-MAD's energies favour large dipoles more than r²SCAN's do, so it probably exaggerates differences between layers. The slab's free faces can set its gap. The melt's height is fixed by an assumed volume for each oxide, which the added thickness mostly repeats.", "note": "This is one small glass. Its step scatters from glass to glass by 0.6 to 1.2 V, depending on the layer, so only the mean of many is a prediction. A state's shares are as the DFT code divides it among the atoms, and another division would give other shares.", "zero_of_the_shifts": "The blank only adds HfO₂ to HfO₂, which should shift nothing, yet its vacuum step lies 0.26 ± 0.05 V from that of the stack with no layer, for an unknown cause. So the zero of these shifts is unsure by about that much, and those from the blank were mostly more negative than the measured ones. This layer's mean shift is negative from the blank and positive from the stack with no layer, so the calculation doesn't show which way it moves a threshold.", "threshold_shift_of_all_cells_V": {"mean": -0.078, "standard_error": 0.054, "cells": 124, "mean_from_the_stack_with_no_layer": 0.187}, "r2SCAN": {"vacuum_step_hafnia_less_silica_eV": -1.811, "slab_gap_eV": 2.945, "highest_filled_state_shares": {"O": 0.95, "Si": 0.03, "Hf": 0.0, "Ge": 0.0, "Ti": 0.01}, "lowest_empty_state_shares": {"O": 0.21, "Si": 0.0, "Hf": 0.04, "Ge": 0.0, "Ti": 0.74}, "threshold_shift_V": 0.227, "largest_force_left_eV_per_angstrom": 0.101, "dopants": {"Ge": {"effective_coordination_number": 4.6, "oxygen_bond_angstrom": 1.814, "share_of_its_oxygens_on_Si": 0.44, "share_of_its_oxygens_on_Hf": 0.56}, "Ti": {"effective_coordination_number": 4.37, "oxygen_bond_angstrom": 1.855, "share_of_its_oxygens_on_Si": 0.38, "share_of_its_oxygens_on_Hf": 0.75}}, "Si_O_Si_bridges": 40, "oxygens_on_one_Si": 16, "O_O_bonds": 0}, "structure_from_the_learned_potentials": {"cell_angstrom": [10.5, 10.5, 29.0], "elements": "O O Si O O O O Si O O O Si O O O Si O Si Si O O O O O O O Si O Si Si O O O Si O O Si O Si O Si O O O O Si O O Si O Si O O O O Si O O Si O O Si Si O O Si Si O Si Si O O O Hf O Hf O Hf Hf Hf Hf Hf O O O O O Hf O O O O O O O Hf O Hf O Hf O Hf O O Hf O Hf O Hf O O O Hf O O O O Hf O O O O O Hf O Hf Hf O O O Hf O Hf O O O O Hf O Hf O O O O Ge O O Ti O O O O Ti O O Ge O O O Ti Ti Ti O O O Ti O O", "tags": "011101100111100111110100110110010101000001100110000011000111101100001101111222121222221211121211222122211122121111222122121211211211111122222121111111111111111111111111", "positions_angstrom": [[8.967, 6.445, 8.307], [7.635, 1.005, 15.415], [9.547, 4.566, 11.889], [5.009, 6.788, 9.884], [9.405, 0.626, 8.193], [7.944, 6.553, 14.914], [9.132, 5.019, 10.406], [9.169, 3.607, 6.438], [5.308, 5.463, 5.479], [6.858, 10.338, 12.722], [5.605, 5.818, 14.077], [7.061, 8.974, 13.523], [2.259, 6.684, 13.843], [7.286, 8.563, 8.07], [1.901, 3.538, 7.72], [0.791, 2.211, 11.071], [8.621, 0.291, 10.839], [2.046, 4.336, 9.095], [9.672, 10.498, 9.655], [2.96, 9.423, 9.935], [4.008, 9.13, 7.559], [3.613, 4.735, 9.293], [6.119, 5.39, 7.912], [0.86, 5.498, 8.98], [1.75, 7.47, 11.359], [7.216, 9.08, 16.747], [3.455, 10.267, 8.555], [4.208, 7.964, 12.123], [2.867, 8.652, 11.388], [6.698, 5.622, 6.36], [3.082, 10.198, 5.398], [0.461, 0.858, 10.212], [2.336, 0.606, 7.731], [3.64, 1.479, 15.762], [7.866, 4.524, 6.013], [10.026, 3.024, 11.682], [9.377, 0.523, 6.566], [7.292, 7.122, 6.004], [1.704, 3.716, 6.117], [3.676, 7.601, 5.264], [1.979, 0.696, 6.136], [2.873, 1.418, 17.196], [5.717, 8.783, 14.457], [3.804, 6.419, 7.444], [4.608, 0.813, 9.078], [2.838, 0.757, 12.763], [6.412, 1.577, 10.852], [8.884, 2.026, 6.114], [8.414, 7.812, 8.981], [9.402, 3.874, 8.023], [4.685, 5.792, 8.635], [0.396, 0.261, 5.988], [1.67, 3.275, 10.239], [1.376, 3.837, 15.964], [2.661, 4.949, 5.554], [9.754, 5.168, 8.928], [0.123, 4.007, 5.756], [8.237, 4.832, 12.892], [7.568, 0.989, 11.833], [0.375, 5.378, 12.364], [7.599, 7.412, 10.288], [7.172, 8.71, 6.436], [7.243, 5.413, 14.065], [1.683, 1.764, 12.321], [8.358, 9.813, 6.068], [4.127, 9.036, 5.943], [3.829, 6.07, 5.861], [2.122, 2.226, 5.56], [1.067, 6.814, 12.688], [5.188, 0.558, 10.587], [5.762, 9.239, 5.77], [9.637, 8.876, 9.372], [7.197, 4.22, 19.916], [3.887, 3.012, 18.305], [5.249, 4.707, 17.687], [3.858, 9.288, 22.201], [0.356, 5.407, 23.681], [2.105, 1.451, 23.305], [7.501, 8.142, 18.556], [7.353, 4.044, 22.211], [5.54, 5.728, 19.573], [2.106, 6.704, 23.309], [9.096, 5.454, 21.73], [7.358, 7.852, 23.736], [9.094, 0.203, 21.718], [0.356, 7.85, 23.732], [5.632, 7.359, 18.279], [0.356, 4.041, 22.207], [7.274, 9.565, 20.001], [7.366, 6.663, 19.967], [3.877, 9.455, 20.095], [5.609, 8.174, 21.921], [3.681, 5.723, 15.627], [2.105, 5.453, 21.726], [9.04, 6.893, 18.072], [8.985, 10.264, 16.26], [7.353, 2.599, 23.734], [7.355, 9.29, 22.202], [9.102, 2.928, 21.918], [0.36, 8.048, 18.211], [9.105, 8.174, 21.918], [0.355, 9.289, 22.203], [7.35, 0.157, 23.676], [2.183, 9.132, 18.209], [4.2, 7.313, 14.263], [0.52, 1.454, 19.095], [9.101, 1.453, 23.304], [5.604, 2.927, 21.92], [2.103, 0.246, 19.525], [5.607, 5.456, 21.728], [9.243, 9.464, 18.244], [2.383, 9.707, 12.565], [9.132, 5.492, 19.593], [5.001, 0.629, 15.758], [3.857, 0.154, 23.674], [2.107, 2.924, 21.915], [0.356, 2.597, 23.727], [9.296, 0.444, 19.618], [5.603, 0.204, 21.716], [3.856, 7.848, 23.732], [9.433, 3.087, 15.506], [2.106, 8.174, 21.917], [0.38, 6.782, 19.78], [5.607, 6.703, 23.314], [8.642, 1.447, 17.872], [0.122, 2.626, 17.109], [5.604, 1.45, 23.304], [4.054, 8.287, 16.19], [3.976, 4.29, 20.017], [0.348, 0.156, 23.674], [5.678, 0.57, 19.665], [6.838, 4.056, 15.007], [1.938, 5.402, 19.54], [8.425, 9.117, 14.401], [9.0, 3.871, 18.221], [0.285, 4.322, 20.16], [7.352, 5.407, 23.692], [9.104, 6.704, 23.314], [3.852, 2.596, 23.734], [3.856, 4.04, 22.208], [2.103, 0.201, 21.722], [0.137, 0.85, 16.299], [3.856, 5.406, 23.683], [2.073, 3.789, 18.34], [7.62, 2.793, 18.766], [10.392, 7.773, 13.224], [5.161, 9.869, 18.113], [1.656, 5.549, 15.84], [1.548, 6.392, 17.548], [4.144, 0.9, 11.808], [6.814, 7.688, 12.547], [10.271, 8.531, 16.182], [9.575, 7.486, 14.826], [7.562, 1.581, 20.11], [2.98, 1.14, 14.341], [6.004, 7.845, 10.922], [5.692, 9.517, 10.496], [8.076, 2.073, 12.888], [3.787, 1.51, 19.687], [5.472, 9.487, 16.245], [3.919, 8.348, 18.538], [5.093, 4.62, 15.848], [3.609, 6.796, 19.517], [0.42, 9.553, 20.08], [5.936, 2.223, 18.345], [8.023, 2.526, 14.662], [0.041, 6.011, 15.248], [4.208, 3.052, 15.919]]}, "structure_after_r2SCAN": {"cell_angstrom": [10.5, 10.5, 29.0], "elements": "O O Si O O O O Si O O O Si O O O Si O Si Si O O O O O O O Si O Si Si O O O Si O O Si O Si O Si O O O O Si O O Si O Si O O O O Si O O Si O O Si Si O O Si Si O Si Si O O O Hf O Hf O Hf Hf Hf Hf Hf O O O O O Hf O O O O O O O Hf O Hf O Hf O Hf O O Hf O Hf O Hf O O O Hf O O O O Hf O O O O O Hf O Hf Hf O O O Hf O Hf O O O O Hf O Hf O O O O Ge O O Ti O O O O Ti O O Ge O O O Ti Ti Ti O O O Ti O O", "tags": "011101100111100111110100110110010101000001100110000011000111101100001101111222121222221211121211222122211122121111222122121211211211111122222121111111111111111111111111", "positions_angstrom": [[8.967, 6.445, 8.307], [7.736, 0.77, 15.342], [9.61, 4.45, 11.835], [4.998, 6.783, 9.875], [9.405, 0.626, 8.193], [7.986, 6.363, 14.917], [9.136, 4.978, 10.401], [9.169, 3.607, 6.438], [5.308, 5.463, 5.479], [6.94, 10.2, 12.703], [5.686, 5.587, 13.972], [7.136, 8.808, 13.454], [2.348, 6.491, 13.728], [7.286, 8.563, 8.07], [1.901, 3.538, 7.72], [0.832, 2.14, 11.014], [8.659, 0.246, 10.807], [2.046, 4.335, 9.092], [9.708, 10.46, 9.625], [2.976, 9.379, 9.905], [4.008, 9.13, 7.559], [3.61, 4.737, 9.296], [6.119, 5.39, 7.912], [0.86, 5.498, 8.98], [1.831, 7.317, 11.257], [7.284, 8.852, 16.655], [3.455, 10.267, 8.555], [4.233, 7.912, 12.101], [2.887, 8.553, 11.324], [6.698, 5.622, 6.36], [3.082, 10.198, 5.398], [0.521, 0.781, 10.165], [2.336, 0.606, 7.731], [3.697, 1.205, 15.647], [7.866, 4.524, 6.013], [10.028, 2.902, 11.598], [9.377, 0.523, 6.566], [7.292, 7.122, 6.004], [1.704, 3.716, 6.117], [3.676, 7.601, 5.264], [1.979, 0.696, 6.136], [2.958, 1.088, 17.085], [5.799, 8.564, 14.382], [3.804, 6.419, 7.444], [4.608, 0.813, 9.078], [2.807, 0.614, 12.689], [6.42, 1.503, 10.883], [8.884, 2.026, 6.114], [8.414, 7.812, 8.981], [9.402, 3.874, 8.023], [4.685, 5.792, 8.635], [0.396, 0.261, 5.988], [1.691, 3.243, 10.217], [1.498, 3.545, 15.8], [2.661, 4.949, 5.554], [9.754, 5.168, 8.928], [0.123, 4.007, 5.756], [8.339, 4.712, 12.873], [7.595, 0.885, 11.815], [0.487, 5.201, 12.264], [7.609, 7.392, 10.27], [7.172, 8.71, 6.436], [7.32, 5.224, 14.039], [1.712, 1.696, 12.276], [8.358, 9.813, 6.068], [4.127, 9.036, 5.943], [3.829, 6.07, 5.861], [2.122, 2.226, 5.56], [1.158, 6.645, 12.58], [5.196, 0.499, 10.572], [5.762, 9.239, 5.77], [9.662, 8.846, 9.344], [7.269, 3.829, 19.761], [3.983, 2.656, 18.176], [5.312, 4.378, 17.567], [3.936, 8.861, 22.027], [0.434, 4.98, 23.507], [2.183, 1.025, 23.13], [7.603, 7.776, 18.378], [7.431, 3.617, 22.037], [5.613, 5.383, 19.419], [2.184, 6.277, 23.135], [9.174, 5.027, 21.555], [7.436, 7.425, 23.561], [9.172, -0.224, 21.544], [0.434, 7.423, 23.557], [5.721, 7.02, 18.118], [0.434, 3.614, 22.032], [7.34, 9.17, 19.834], [7.452, 6.286, 19.789], [3.932, 9.044, 19.934], [5.687, 7.747, 21.746], [3.755, 5.465, 15.496], [2.183, 5.026, 21.551], [9.14, 6.529, 17.905], [9.085, 9.997, 16.143], [7.431, 2.172, 23.559], [7.433, 8.863, 22.027], [9.18, 2.501, 21.743], [0.447, 7.688, 18.068], [9.183, 7.747, 21.743], [0.433, 8.862, 22.028], [7.428, -0.27, 23.501], [2.262, 8.768, 18.029], [4.284, 7.094, 14.167], [0.624, 1.07, 18.961], [9.179, 1.026, 23.129], [5.682, 2.5, 21.745], [2.213, -0.141, 19.36], [5.685, 5.029, 21.553], [9.335, 9.102, 18.103], [2.313, 9.589, 12.462], [9.214, 5.118, 19.421], [5.076, 0.39, 15.602], [3.935, -0.273, 23.5], [2.185, 2.497, 21.74], [0.434, 2.17, 23.552], [9.402, 0.074, 19.471], [5.681, -0.223, 21.541], [3.934, 7.422, 23.557], [9.554, 2.855, 15.448], [2.184, 7.747, 21.743], [0.461, 6.398, 19.624], [5.685, 6.276, 23.14], [8.74, 1.077, 17.75], [0.274, 2.321, 16.995], [5.682, 1.023, 23.13], [4.14, 8.01, 16.087], [4.046, 3.918, 19.858], [0.426, -0.27, 23.5], [5.766, 0.206, 19.524], [6.939, 3.87, 14.99], [2.014, 5.017, 19.372], [8.513, 8.895, 14.311], [9.088, 3.5, 18.084], [0.365, 3.93, 19.983], [7.43, 4.98, 23.517], [9.182, 6.277, 23.139], [3.93, 2.169, 23.559], [3.934, 3.614, 22.034], [2.181, -0.226, 21.547], [0.248, 0.568, 16.151], [3.934, 4.979, 23.509], [2.141, 3.402, 18.18], [7.706, 2.414, 18.617], [10.468, 7.585, 13.12], [5.176, 9.55, 17.982], [1.734, 5.255, 15.657], [1.629, 6.024, 17.39], [4.148, 0.782, 11.798], [6.844, 7.538, 12.488], [10.377, 8.24, 16.058], [9.658, 7.226, 14.713], [7.647, 1.198, 19.967], [2.956, 0.901, 14.277], [6.015, 7.8, 10.895], [5.716, 9.471, 10.464], [8.105, 1.974, 12.864], [3.883, 1.138, 19.558], [5.55, 9.259, 16.138], [3.995, 7.97, 18.336], [5.147, 4.347, 15.738], [3.69, 6.412, 19.331], [0.516, 9.156, 19.91], [6.021, 1.86, 18.184], [8.107, 2.32, 14.652], [0.112, 5.726, 15.065], [4.258, 2.775, 15.803]]}, "run_times": ["melt and quench of 2 cells with the learned potential PET-MAD, 64 runs (168 atoms): 2,078 to 5,121 s each on 4 vCPUs (AMD EPYC, Intel Xeon).", "r²SCAN relaxation, 128 runs (168 atoms): 101 to 669 s each on 16 vCPUs (AMD EPYC, Intel Xeon).", "HSE06 single point, 4 runs (168 atoms): 376 to 597 s each on 16 vCPUs (AMD EPYC)."]}